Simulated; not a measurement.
{"formula": "InBO3", "space_group": "R-3c", "property": "band gap under pressure", "method": {"name": "r²SCAN, from cells of slightly less and more volume with the shape and atoms relaxed, at 0 K", "program": "dft", "known_error": "In our tests of r²SCAN on nine mostly stiff crystals without moments, the gap's dE/d ln V was on average 1.0 eV from the measured one and its dE/dP 7 meV per GPa, though a soft crystal's error per GPa can be many times that."}, "notes": ["The remaining notes are on the crystal's structure and ground state.", "The gap in r²SCAN is typically 20 to 30% too narrow, by our tests."], "values": {"gap_slope_with_pressure_meV_per_GPa": 57.1, "gap_slope_with_log_volume_eV": -9.56, "least_direct_gap_slope_with_log_volume_eV": -10.1, "hydrostatic_bulk_modulus_GPa": 167}, "structure": {"cell": {"a": 4.841, "c": 15.511}, "sites": [["In", "6b", 0, 0, 0], ["B", "6a", 0, 0, 0.25], ["O", "18e", 0.2844, 0, 0.25]], "relaxed_in": "r²SCAN", "starting_structure": "a measured one from the Crystallography Open Database"}, "measured": ["The measured bulk modulus is 158 GPa, with its pressure derivative fixed at 4, at room temperature, by synchrotron x-ray diffraction, on a powder (Santamaría-Pérez et al., Journal of Physical Chemistry C, 2014).", "A bulk modulus that is fitted to volumes under pressure depends on how fast the fit lets it rise with pressure, and can be off by several per cent. At room temperature it also tends to lie below its value at 0 K."], "ground_state": {"method": "r²SCAN", "program": "dft", "energy_above_hull_meV_per_atom": 0, "band_gap_eV": 3.58, "magnetic_order": "none"}, "notes_on_the_results": {"notes": ["With 2% less and more volume (steps of 0.02 in ln V), and the shape and atoms relaxed, the pressure changes by +3.50 and −3.20 GPa, which is a bulk modulus of 167 GPa. Each 1% of volume changes a by 0.20% and c by 0.60%.", "The r²SCAN gap changes by +191 meV when squeezed and by −191 meV when stretched, so dE/d ln V is −9.56 eV and dE/dP is 57.1 meV per GPa.", "The least direct gap changes by +202 meV when squeezed and by −200 meV when stretched, so its dE/d ln V is −10.06 eV and its dE/dP is 60.1 meV per GPa."]}, "run_times": {"this_property": ["r²SCAN relaxation in a fixed cell, 5 runs (10 atoms, 432 k-points): from 5 s (1 step) to 7 s (2 steps) on 16 vCPUs (AMD EPYC), summing to 32 s.", "r²SCAN single point with band energies, 3 runs (10 atoms, 108 k-points, bands at 39 k-points): 6 to 8 s each on 4 vCPUs (AMD EPYC), summing to 21 s.", "Together these used 9.9 vCPU-minutes."]}}